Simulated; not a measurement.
{"formula": "CaLaPtAu", "space_group": "F-43m", "property": "Bader charges", "method": {"name": "r²SCAN, with Bader's analysis of the density", "program": "our DFT code", "known_error": "In our tests on over 100 crystals, our DFT code's and VASP's mean charges of an element differed by 0.01 e in the median, and by about 0.3 e at most, in perchlorates, where our DFT code's match a calculation with all the electrons."}, "notes": ["A Bader charge is not an oxidation state: in a salt it's usually smaller, and in an alloy it also counts how the atoms share the space.", "Our own script averages the atoms' charges, and gives any maximum of the density on a bond between two like atoms of a non-metal or metalloid to those atoms.", "Electrons between the atoms, as in an electride, count as an atom's unless the density has a maximum there.", "The values leave out spin–orbit coupling."], "structure": {"cell": {"a": 7.259}, "sites": [["Ca", "4a", 0, 0, 0], ["La", "4b", 0.5, 0.5, 0.5], ["Pt", "4c", 0.25, 0.25, 0.25], ["Au", "4d", 0.75, 0.75, 0.75]], "relaxed_in": "r²SCAN", "starting_structure": "a calculated one from the Alexandria database"}, "values": {"mean_charges_e": {"Ca": 1.38, "La": 1.53, "Pt": -1.63, "Au": -1.28}, "mean_basin_volumes_Å3": {"Ca": 13.5, "La": 21.3, "Pt": 31.3, "Au": 29.5}}, "ground_state": {"method": "r²SCAN", "program": "our DFT code", "energy_above_hull_meV_per_atom": 91, "magnetic_order": "none"}, "run_times": {"this_property": ["Our DFT code, r²SCAN single point with Bader charges (4 atoms, 13×13×13 k-mesh): 22 s on 4 vCPUs (Intel Xeon)."]}}